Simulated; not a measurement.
{"formula": "LaMn2Al2C", "space_group": "P4/mmm", "property": "electric field gradients and quadrupole couplings", "method": {"name": "r²SCAN", "program": "dft", "known_error": "In our tests on 74 crystals, none a known magnet or with a U, 83 quadrupole couplings lay typically 10% from the measured ones, but small ones can be far off, and in four salts with nearly degenerate d orbitals Fe's Mössbauer splittings were mostly 1.6 to 3 times too large."}, "notes": ["The gradients are for atoms at rest. Vzz is the tensor's principal value of largest size. A coupling is the size of eQVzz/h, for the isotope's tabulated quadrupole moment Q (Stone, IAEA, INDC(NDS)-0833, 2021).", "The gradients are those of the magnetic state, whose order, uneven filling of the orbitals or slight distortion can give a site a gradient or an asymmetry that the structure's symmetry forbids. Where it makes a site's atoms differ, the largest is given. An NQR line leaves out the hyperfine field of that order, which would split it.", "The remaining notes are on the crystal's structure and ground state.", "r²SCAN can give a metal moments that are too large, or that the real one lacks, and can choose the wrong order."], "caution": "Some of these results are doubtful; see the notes after them.", "structure": {"cell": {"a": 4.114, "c": 5.818}, "sites": [["La", "1a", 0, 0, 0], ["Mn", "2e", 0, 0.5, 0.5], ["Al", "2h", 0.5, 0.5, 0.2294], ["C", "1b", 0, 0, 0.5]], "relaxed_in": "r²SCAN", "starting_structure": "a calculated one from the Alexandria database"}, "values": {"sites": {"La": {"Vzz_1e21_V_per_m2": -4.86, "asymmetry": 0.0, "isotope": "139La", "quadrupole_coupling_size_MHz": 24.2, "highest_NQR_line_MHz": 5.19}, "Mn": {"Vzz_1e21_V_per_m2": -5.69, "asymmetry": 0.11, "isotope": "55Mn", "quadrupole_coupling_size_MHz": 45.4, "highest_NQR_line_MHz": 13.6}, "Al": {"Vzz_1e21_V_per_m2": -0.06, "asymmetry": 0.0, "Vzz_axis": "along c (towards a neighbouring Al)", "isotope": "27Al", "quadrupole_coupling_size_MHz": 0.221, "highest_NQR_line_MHz": 0.066}, "C": {"Vzz_1e21_V_per_m2": 3.02, "asymmetry": 0.0}}}, "ground_state": {"method": "r²SCAN", "program": "dft", "energy_above_hull_meV_per_atom": 97, "magnetic_order": "antiferromagnetic"}, "notes_on_the_results": {"notes": ["At Al, a coarser mesh of k-points changes the gradient by 13%.", "By Löwdin's projections, Al's p orbital along the axis of Vzz holds 0.79 electrons, and the two across it 0.80 each on average. These counts move charge from anions to cations, so they compare only between sites with like neighbours, and to about 0.03 electron. In our tests an imbalance of under 0.2 electron followed the gradient poorly.", "At La, Mn and C, a coarser mesh of k-points may change the gradient by up to a quarter, or by 0.04 × 10²¹ V/m² where it is small."]}, "run_times": {"this_property": ["r²SCAN single point with electric field gradients, 2 runs (12 atoms, spin-polarised): 12 s (432 k-points) and 15 s (968 k-points) on 16 vCPUs (AMD EPYC).", "r²SCAN single point (12 atoms, 432 k-points, spin-polarised): 13 s on 16 vCPUs (AMD EPYC).", "Together these used 11 vCPU-minutes."]}}